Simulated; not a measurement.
{"formula": "YUSi2O8", "space_group": "I-4m2", "property": "relaxed structure and formation energy", "method": {"name": "r²SCAN+U (U = 1 eV on uranium)", "program": "our DFT code", "known_error": "On oxides and halides of Ce and uranium in our tests, it missed measured formation enthalpies by 0.04 eV per atom on average."}, "notes": ["A learned potential took the relaxation's first steps, and DFT finished it. No distortion of lower symmetry was looked for, except any that an order of spins or orbitals brings, so the crystal may be unstable against one.", "The values with spin–orbit coupling rest on a further run, with no atom moved and the spins started along c. All the others leave it out.", "The hull is built from a list of measured and predicted phases of these elements, in the same method. Most of those were relaxed by a learned potential and then loosely by DFT, which in a few left the potential's cell as it was.", "The energies of the metals with a U, and of O₂, F₂ and Cl₂, each have a shift that is fitted to measured formation enthalpies.", "A label such as Si1 counts that element's sites, in the structure's order.", "Our list of phases has no other structure of this formula, so none was compared.", "The moments on uranium are the spins alone, without the orbital moment, which opposes the spin and is usually as large or larger. The real moments on uranium, and their order, may be quite different, or they may vanish.", "Uranium has no stable isotope, so this crystal is radioactive.", "Its gap is called direct or indirect in the zone of the magnetic cell, which is twice as large as the crystal's primitive cell and folds its bands.", "The formation energy isn't corrected for spin–orbit coupling.", "In our tests on UO₂, CeO₂ and CeF₃, the gap in r²SCAN+U was about 1 to 3 eV too narrow (against the measured gaps in Chen and Kaltsoyannis, J. Phys. Chem. C 126, 11426, 2022; Lukens et al., Chemical Science, 2023; and Itoh et al., Journal of Luminescence, 2009).", "With spin–orbit coupling a gap in r²SCAN+U is usually too narrow, so it needn't be nearer the real one than the gap without.", "r²SCAN+U can choose the wrong magnetic order, or give one to a crystal that really has none."], "caution": "Some of these results are doubtful; see the notes after them.", "values": {"formation_energy_eV_per_atom": -3.445, "energy_above_hull_meV_per_atom": 10, "band_gap_eV": 1.65, "gap_is_direct": false, "least_direct_gap_eV": 1.67, "density_g_per_cm3": 5.82, "volume_Å3_per_atom": 12.16, "magnetic_order": "antiferromagnetic", "kind_of_order_is_decided_in_this_method": false, "net_moment_μB_per_formula_unit": 0.0, "band_gap_with_spin_orbit_eV": 1.49, "dimensions_of_bonding": 3, "is_polar": false, "nearest_neighbours_Å": {"Si–O": 1.63, "U–O": 2.23, "Y–O": 2.27}, "neighbours": {"Y": "8 O (4 at 2.27 and 4 at 2.41 Å)", "U": "8 O (4 at 2.23 and 4 at 2.35 Å) [distorted UO₈ triangular dodecahedron]", "Si1": "4 O at 1.63 Å [SiO₄ tetrahedron, angles 101 to 114°]", "Si2": "4 O at 1.63 Å [SiO₄ tetrahedron, angles 97 to 116°]", "O1": "1 Si at 1.63 Å, 1 U at 2.23 Å and 1 Y at 2.41 Å", "O2": "1 Si at 1.63 Å, 1 Y at 2.27 Å and 1 U at 2.35 Å"}, "shortest_distances_of_other_pairs_Å": {"Y–Si": 3.08, "U–Si": 3.08, "Y–U": 3.77, "Si–Si": 3.77}, "lowest_mixture_of_other_formulas": [{"formula": "SiO2", "space_group": "P3_221", "share_of_atoms": 0.5, "formation_energy_eV_per_atom": -3.12, "structure_is_from": "the Materials Project"}, {"formula": "YUO4", "space_group": "R-3m", "share_of_atoms": 0.5, "formation_energy_eV_per_atom": -3.791, "structure_is_by_analogy": true}], "energy_above_that_mixture_meV_per_atom": 10}, "structure": {"cell": {"a": 6.882, "c": 6.164}, "sites": [["Y", "2a", 0, 0, 0], ["U", "2c", 0, 0.5, 0.25], ["Si", "2b", 0, 0, 0.5], ["Si", "2d", 0, 0.5, 0.75], ["O", "8i", 0.1839, 0, 0.668], ["O", "8i", 0.3224, 0, 0.0759]], "relaxed_in": "r²SCAN+U (U = 1 eV on uranium)", "before_relaxation": {"source": "a calculated one from the Alexandria database", "space_group": "I-4m2", "cell": {"a": 6.941, "c": 6.211}, "sites": [["Y", "2a", 0, 0, 0], ["U", "2c", 0, 0.5, 0.25], ["Si", "2b", 0, 0, 0.5], ["Si", "2d", 0, 0.5, 0.75], ["O", "8i", 0.1844, 0, 0.668], ["O", "8i", 0.3227, 0, 0.0749]]}}, "repeats": [{"of": "relaxation and ground state", "report": ["VASP relaxed YUSi₂O₈ again in r²SCAN+U, from our DFT code's structure and magnetic order, with VASP's own PAW files. Our DFT code's values are in brackets.", "It has space group I-4m2, with a = 6.887 Å (6.882 Å), c = 6.164 Å (6.164 Å), and no atom shifted by more than 0.001 Å within the cell.", "Formation energy: −3.430 eV per atom (−3.445).", "Volume: 12.18 Å³ per atom (12.16).", "Gap: 1.71 eV (1.65).", "Largest site moment: 0.91 μB (0.90).", "VASP's U acts within its atomic spheres, on other orbitals than our DFT code's, so the codes differ more than they would without a U. VASP's fitted energies for U and O were matched to our DFT code's results, so the formation energies agree partly by construction.", "The repeat ended in the magnetic order that it was started in.", "VASP can't search for the lowest filling of the f orbitals, so it was started from the one that our DFT code found, and kept that. Started from free atoms instead, it finds another filling, with a gap of about 1.3 eV, 15 meV per atom higher."], "run_times": {"this_calculation": ["The learned potential PET-OMat, finite-difference Hessian to precondition DFT's relaxation (24 atoms): 11 s on 4 vCPUs (AMD EPYC)."]}}], "notes_on_the_results": {"notes": ["The lowest orders that were compared lie within 1 meV per magnetic atom of each other, so in this method the crystal would order only below about 10 K, if at all, unless other pairs of spins couple more strongly.", "Through its 8 O, Y shares edges with 4 U and 2 Si, and corners with 4 Si. Through its 8 O, U shares edges with 4 Y and 2 Si, and corners with 4 Si. Through its 4 O, Si1 shares edges with 2 Y, and corners with 4 U. Through its 4 O, Si2 shares edges with 2 U, and corners with 4 Y.", "The formation energy is relative to hcp Y (ferromagnetic in r²SCAN, unlike the real metal; the moments lower that metal by about 40 meV per Y atom), uranium's fitted energy, diamond Si and O₂'s fitted energy.", "The magnetic order is undecided, since the lowest states are too close to rank with confidence.", "The gap depends on the order: in r²SCAN+U and on the same k-points, another state, with a net moment of 1.0 μB per formula unit, has a gap that is 0.15 eV narrower.", "Occupations of the f shells' natural orbitals, out of 1 for each spin, with U = 1 eV on uranium: U, majority 0.99, 0.15 × 2, 0.12 × 2, 0.11, 0.10 and minority 0.13 × 2, 0.11, 0.10 × 2, 0.07, 0.05. These 5f orbitals are found without spin–orbit coupling, which would mix them, so the real states are combinations of them.", "The electrons with a U may settle in several states, and this is the lowest that a search found in this cell."]}, "run_times": {"relaxation_and_ground_state": ["The learned potential PET-OMat, first guess at the structure, which DFT may not use (12 atoms): 8 s on 4 vCPUs (AMD EPYC).", "Our DFT code, r²SCAN+U single point, 11 runs: from 10 s (12 atoms, 4×4×4 k-mesh, light settings) to 58 s (48 atoms, 16 k-points, spin-polarised, light settings) on 4 vCPUs, summing to 5.8 min.", "Our DFT code, r²SCAN+U single point, 2 runs (spin-polarised): 46 s (48 atoms, 4×4×4 k-mesh) and 59 s (24 atoms, 128 k-points) on 16 vCPUs (Intel Xeon).", "Our DFT code, r²SCAN+U search for the lowest filling of the orbitals, 2 runs (spin-polarised, light settings): 20 s (12 atoms, 3×3×3 k-mesh) and 25 s (24 atoms, 16 k-points) on 4 vCPUs (Intel Xeon).", "Our DFT code, r²SCAN+U relaxation (12 atoms, 4×4×4 k-mesh, spin-polarised, 6 steps): 97 s on 4 vCPUs (Intel Xeon).", "Our DFT code, r²SCAN+U single point with band energies, 3 runs (24 atoms, spin-polarised): from 40 s (24 k-points, bands at 10 k-points) to 2.1 min (128 k-points, bands at 75 k-points) on 16 vCPUs (Intel Xeon), summing to 4.3 min.", "Our DFT code, r²SCAN+U+SOC single point with band energies, 2 runs (24 atoms, 24 k-points): 2.1 min (bands at 10 k-points) and 16 min (with a search for the band edges over many further k-points) on 16 vCPUs (Intel Xeon).", "Together these used 7.0 vCPU-hours."]}}